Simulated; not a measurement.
{"subject": "Ge with S on 1.56% of the Ge sites (6.8×10²⁰ cm⁻³)", "series": ["Dopants on 1.56% of the Ge sites of Ge (6.8×10²⁰ cm⁻³)", "S in Ge"], "host": {"name": "Ge", "space_group": "Fd-3m", "conventional_vectors_ang": {"a": [5.676, 0.0, 0.0], "b": [0.0, 5.676, 0.0], "c": [0.0, 0.0, 5.676]}, "about": "Its lattice was relaxed beforehand in our DFT code, with r²SCAN. Its conduction edge is taken at L, whose valleys hold nearly all of its electrons, though at this lattice most of these methods put the valley at Γ a little lower.", "conduction_edge_at": "L", "valence_edge_at": "Γ"}, "cell": {"about": "One neutral dopant in a periodic cell with the undoped lattice, so the dopants form an ordered array, all of them substitutional, with no pairs, clusters or compensating defects. It doesn't show whether so much can be dissolved, or how much of it would be active in a real sample. In particular, one neutral dopant can't form a negative DX centre by taking another's electron.", "formula": "Ge63S", "nearest_dopants_apart_ang": 11.4, "vectors_ang": [[11.353, 0.0, 0.0], [0.0, 11.353, 0.0], [0.0, 0.0, 11.353]]}, "structure": {"method": "r²SCAN in VASP 6.6.1 (our patched build), on a k-mesh of 3×3×3, through Γ, with our own optimiser. PBEsol first relaxed 6 starts with no symmetry in a cell of 64 atoms: the dopant on its site, with its neighbours moved out or in, with a bond broken in either of two ways, and shaken. r²SCAN then relaxed the lowest few there, each with the symmetry that it nearly had, and the best once more with no symmetry and a bond stretched. A form with less symmetry is taken only if it's lower by about 0.03 eV. In r²SCAN, a dopant whose valence differs from the replaced atom's began with a moment, and unless one is given lost it, or was lower without it. A hybrid's own relaxation, which wasn't run, might trap a carrier that this leaves free.", "known_error": "The search can miss a lower form for a dopant with two or more spare electrons. ", "site": "Ge site, beside 4 Ge", "point_group": "-43m", "keeps_the_site's_symmetry": true, "dopant's_move_ang": 0.0, "bonds_ang": ["Ge 2.536", "Ge 2.536", "Ge 2.536", "Ge 2.536"], "the_replaced_atom's_bonds_ang": ["Ge 2.458", "Ge 2.458", "Ge 2.458", "Ge 2.458"], "atoms_near_the_dopant_ang": ["S 0.000 0.000 0.000", "Ge -1.464 -1.464 -1.464", "Ge -1.464 1.464 1.464", "Ge 1.464 -1.464 1.464", "Ge 1.464 1.464 -1.464", "Ge 0.015 2.843 2.843", "Ge -0.015 2.843 -2.843", "Ge -0.015 -2.843 2.843", "Ge 0.015 -2.843 -2.843", "Ge 2.843 0.015 2.843", "Ge 2.843 -0.015 -2.843", "Ge 2.843 2.843 0.015", "Ge 2.843 -2.843 -0.015", "Ge -2.843 -0.015 2.843", "Ge -2.843 0.015 -2.843", "Ge -2.843 2.843 -0.015", "Ge -2.843 -2.843 0.015"]}, "lattice_strain": {"method": "r²SCAN in VASP 6.6.1 (our patched build): the doped cell's stress, less the undoped cell's and corrected for the plane waves' cutoff and the forces left on its atoms, over the host's stiffness. This is the strain that would free the cell, to first order, averaged over the dopant's orientations. It includes the free carriers' own effect. The bands below are at the undoped lattice, and the gap's further change is the undoped host's under this strain, in r²SCAN.", "known_error": "Against measured lattices, for 17 dopants in Si, Ge, diamond, GaAs, GaSb and two oxides, the median error in the strain over the dopants' density was 0.25 Å³, or 9%, with every sign right, which passed our check. In those oxides, Nb's in SrTiO₃ was 1% too large, and Sn's in In₂O₃ 37% too small. It has no layered host. ", "mean_linear_strain_percent": 0.163, "linear_strain_over_the_dopants'_density_ang3": 2.38, "gap's_further_change_eV": -0.017}, "bands": {"method": "Each method is a self-consistent run in VASP 6.6.1 (our patched build) on the structure above, with a Gaussian smearing of 0.08 eV and no spin–orbit coupling. Our own script unfolds its orbitals by projecting them on the host's Bloch states. A doped cell's band edge is where most of the weight of the host's edge state has gone, so the dopant's own states may lie in the gap beyond it. Where the dopant splits degenerate states, an edge or valley is the mean of those that fold onto one k-point of the cell. Changes are from the same cell with no dopant, and an edge's own shift is against the mean potential at the cores of the host's atoms beyond the dopant's neighbours. A share on an atom is that of the weight within all the atoms' spheres. Carriers count as free where over half of their orbital (or 35%, if that gives a whole number of them) lies on the host's few states nearest the edge, or nearly all on its nearest dozen, and the edge itself holds some. Two filled orbitals that share one such state evenly count as one. The plane waves reach 330 eV, with the PAW files Ge_GW and S_GW. The array folds host states near the conduction edge onto each other, and the dopant's self-consistent potential mixes them. The scattering potential is the root-mean-square matrix element between those that first become nearly level, about 0.02 eV from the edge and 0.96 Å⁻¹ apart, times the cell's volume. Where a second band is nearly level at the same wavevector, the mean includes the element with it too, which may be zero by symmetry. In the Born approximation the rate of scattering between them goes as its square. It isn't a mobility, and says nothing of scattering between other states. It's left out where the dopant mixes them strongly with further levels. Levels are from the doped cell's valence edge, and their ranges are over the k-points that were run. The dopant's own are the states with over a quarter of their weight on it, within the energies that were looked at. For these levels, an edge that isn't well defined is taken as the undoped cell's, aligned by the potential at the cores, or, in a cell with no free carriers or partly filled band, as its lowest empty level, if that is higher.", "known_error": "Which of a dopant's carriers are bound, and its own levels, weren't checked against measurements, and one dopant in a cell can't be a mixture of charge states. Mo on 6.25% of In₂O₃'s In sites has no free electrons here in HSE06, though measured Mo-doped films have 2 to 5×10²⁰ cm⁻³. In our tests on F in ZnO and Al in Si, a cutoff of 620 eV with finer grids moved the meta-GGAs' change of gap, Fermi level and mass by at most 1%. For Al in 54 atoms of Si, a finer k-mesh moved HSE06's by 3%, 1% and under 1%. The array's shape matters. For 147 dopants in two shapes of cell, scaled to one concentration, r²SCAN's change of gap differed by a median of 0.012 eV (28% of it), and for one in ten by over 0.04 eV, or more than its own size.", "HSE06, a screened hybrid": {"k_mesh": "2×2×2, shifted off Γ", "spin": "It was run without spin.", "outcome": "The dopant mixes so strongly with the host's conduction band that its electrons are neither clearly free nor clearly bound, so they are given no number, Fermi level or mass.", "undoped_gap_eV": 0.734, "conduction_edge": {"note": "It isn't well defined, since the dopant spreads its weight over levels that lie well apart.", "split_between": [{"shift_eV": -0.859, "weight_percent": 12}, {"shift_eV": -0.056, "weight_percent": 80}]}, "valence_edge": {"shift_eV": -0.119, "weight_kept_percent": 95, "on_the_dopant_percent": 1.6}, "gap_between_the_cell's_filled_and_empty_bands_at_the_k_points_run_eV": 0.016, "next_valleys": [{"band": "conduction", "at": "Γ", "from_the_edge_when_undoped_eV": -0.042, "change_eV": null}, {"band": "conduction", "at": "0.81 of the way from Γ to X", "from_the_edge_when_undoped_eV": 0.322, "change_eV": null}], "impurity_bands_in_the_gap": [{"range_at_its_few_k_points_eV": [0.0, 0.76], "on_the_dopant_percent": 9, "on_its_neighbours_percent": 30, "can_hold_electrons": 2}], "energies_looked_at_eV": [-1.1, 2.3], "notes": ["Its k-mesh is too coarse to give a wide band's mean level or filling, and may part one such band into several entries.", "In this method the undoped conduction band has another state 0.03 eV further into the gap than the edge that is followed, and so a narrower gap than is given."]}, "r²SCAN, a meta-GGA": {"k_mesh": "6×6×6, shifted off Γ", "spin": "It was started with a moment, and lost it.", "outcome": "The dopant mixes so strongly with the host's conduction band that its electrons are neither clearly free nor clearly bound, so they are given no number, Fermi level or mass.", "undoped_gap_eV": 0.448, "gap_change_eV": -0.009, "conduction_edge": {"shift_eV": -0.125, "weight_kept_percent": 92, "on_the_dopant_percent": 1.8, "split_between": [{"shift_eV": -0.717, "weight_percent": 12}, {"shift_eV": -0.074, "weight_percent": 7}, {"shift_eV": -0.032, "weight_percent": 73}]}, "valence_edge": {"shift_eV": -0.116, "weight_kept_percent": 94, "on_the_dopant_percent": 1.9}, "next_valleys": [{"band": "conduction", "at": "Γ", "from_the_edge_when_undoped_eV": -0.062, "change_eV": null}, {"band": "conduction", "at": "0.81 of the way from Γ to X", "from_the_edge_when_undoped_eV": 0.346, "change_eV": null}], "scattering_potential_for_electrons_eV_ang3": 200.0, "notes": ["In this method the undoped conduction band has another state 0.06 eV further into the gap than the edge that is followed, and so a narrower gap than is given."]}, "TASK, a meta-GGA made for band gaps": {"k_mesh": "6×6×6, shifted off Γ", "spin": "It was started with a moment, and lost it.", "outcome": "The dopant mixes so strongly with the host's conduction band that its electrons are neither clearly free nor clearly bound, so they are given no number, Fermi level or mass.", "undoped_gap_eV": 0.785, "gap_change_eV": -0.022, "conduction_edge": {"shift_eV": -0.143, "weight_kept_percent": 92, "on_the_dopant_percent": 2.3, "split_between": [{"shift_eV": -0.777, "weight_percent": 12}, {"shift_eV": -0.091, "weight_percent": 7}, {"shift_eV": -0.043, "weight_percent": 72}]}, "valence_edge": {"shift_eV": -0.122, "weight_kept_percent": 95, "on_the_dopant_percent": 1.8}, "gap_between_the_cell's_filled_and_empty_bands_at_the_k_points_run_eV": -0.217, "next_valleys": [{"band": "conduction", "at": "Γ", "from_the_edge_when_undoped_eV": -0.077, "change_eV": null}, {"band": "conduction", "at": "0.81 of the way from Γ to X", "from_the_edge_when_undoped_eV": 0.439, "change_eV": 0.178}], "scattering_potential_for_electrons_eV_ang3": 210.0, "notes": ["The cell's own gap is negative, as its filled and empty bands overlap.", "In this method the undoped conduction band has another state 0.08 eV further into the gap than the edge that is followed, and so a narrower gap than is given."]}, "LAK, a meta-GGA made for gaps and bonding": {"k_mesh": "6×6×6, shifted off Γ", "spin": "It was started with a moment, and lost it.", "outcome": "The dopant mixes so strongly with the host's conduction band that its electrons are neither clearly free nor clearly bound, so they are given no number, Fermi level or mass.", "undoped_gap_eV": 0.754, "gap_change_eV": -0.023, "conduction_edge": {"shift_eV": -0.132, "weight_kept_percent": 92, "on_the_dopant_percent": 2.3, "split_between": [{"shift_eV": -0.755, "weight_percent": 12}, {"shift_eV": -0.035, "weight_percent": 79}]}, "valence_edge": {"shift_eV": -0.109, "weight_kept_percent": 95, "on_the_dopant_percent": 1.7}, "gap_between_the_cell's_filled_and_empty_bands_at_the_k_points_run_eV": -0.113, "next_valleys": [{"band": "conduction", "at": "Γ", "from_the_edge_when_undoped_eV": 0.032, "change_eV": null}, {"band": "conduction", "at": "0.81 of the way from Γ to X", "from_the_edge_when_undoped_eV": 0.301, "change_eV": null}], "notes": ["The cell's own gap is negative, as its filled and empty bands overlap."]}, "agreement": "At the undoped lattice the gap changes by no more than 0.01 eV in r²SCAN, and narrows in TASK and LAK."}, "run_times": ["PBEsol relaxation of a doped cell in VASP, 6 runs (64 atoms): 195 to 356 s each on 8 vCPUs (AMD EPYC).", "r²SCAN relaxation of a doped cell in VASP, 3 runs (64 atoms): 163 to 688 s each on 16 vCPUs (AMD EPYC).", "r²SCAN relaxation of a doped cell in VASP (64 atoms): 448 s on 32 vCPUs (Intel Xeon).", "r²SCAN bands of the doped cell in VASP, 2 runs (64 atoms): 211 to 469 s each on 32 vCPUs (AMD EPYC).", "r²SCAN stress of the doped cell in VASP (64 atoms): 826 s on 16 vCPUs (AMD EPYC).", "r²SCAN stress of the undoped cell in VASP (64 atoms): 479 s on 16 vCPUs (AMD EPYC).", "r²SCAN bands of the undoped cell in VASP (64 atoms): 293 s on 32 vCPUs (AMD EPYC).", "TASK bands of the doped cell in VASP (64 atoms): 449 s on 32 vCPUs (Intel Xeon).", "TASK bands of the undoped cell in VASP (64 atoms): 286 s on 32 vCPUs (AMD EPYC).", "LAK bands of the doped cell in VASP (64 atoms): 642 s on 32 vCPUs (Intel Xeon).", "LAK bands of the undoped cell in VASP (64 atoms): 278 s on 32 vCPUs (Intel Xeon).", "LAK bands of the undoped cell with carriers in a uniform background in VASP (64 atoms): 267 s on 32 vCPUs (Intel Xeon).", "HSE06 bands of the doped cell in VASP (64 atoms): 1,237 s on 32 vCPUs (AMD EPYC).", "HSE06 bands of the undoped cell in VASP (64 atoms): 1,041 s on 32 vCPUs (AMD EPYC).", "HSE06 bands of the undoped cell with carriers in a uniform background in VASP (64 atoms): 1,153 s on 32 vCPUs (AMD EPYC)."]}